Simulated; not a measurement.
{"formula": "C10H22N4O10", "space_group": "C2", "property": "effective masses", "method": {"name": "r²SCAN+rVV10 without spin–orbit coupling or phonons, as the bare bands' conductivity masses, averaged over each edge's carriers at 300 K", "program": "The DFT code and BoltzTraP2 26.3.1"}, "notes": ["A carrier's mass is the harmonic mean over directions.", "The distance to the next band is the least at one k-point, among the states within 0.1 eV of the edge.", "A density-of-states mass gives the effective density of states at 300 K, and can lie under the conductivity mass where a band isn't parabolic.", "Values are capped at 50 mₑ. A heavier mass is only rough, and the interpolation's noise can make it far too light.", "Coordinates of k are in the reciprocal axes of the conventional cell.", "The remaining notes are on the crystal's structure and ground state.", "In a crystal of molecules, the gap in r²SCAN+rVV10 was typically 35 to 45% narrower than by G₀W₀ in our tests."], "structure": {"cell": {"a": 11.49, "b": 6.607, "c": 10.464, "beta": 101.44}, "sites": [["C", "4c", 0.008, 0.0008, 0.136], ["C", "4c", 0.0268, 0.0039, 0.2834], ["C", "4c", 0.1035, 1, 0.9481], ["C", "4c", 0.1095, 1.0006, 0.0824], ["C", "4c", 0.2171, 0.9916, 0.8978], ["H", "4c", 0.0174, 0.3788, 0.2351], ["H", "4c", 0.0287, 0.6345, 0.2376], ["H", "4c", 0.0689, 0.5177, 0.8828], ["H", "4c", 0.0785, 0.5018, 0.1213], ["H", "4c", 0.0746, 0.7046, 0.5969], ["H", "4c", 0.1202, 0.1909, 0.4942], ["H", "4c", 0.1795, 0.3777, 0.5957], ["H", "4c", 0.197, 0.1357, 0.6467], ["H", "4c", 0.1922, 0.7418, 0.6854], ["H", "4c", 0.1968, 0.9992, 0.1452], ["H", "4c", 0.2323, 0.7226, 0.4701], ["O", "4c", 0.0252, 0.1741, 0.3374], ["O", "4c", 0.0528, 0.8399, 0.3436], ["O", "4c", 0.1546, 0.6489, 0.6161], ["O", "4c", 0.1868, 0.5126, 0.0225], ["O", "4c", 0.2097, 0.9624, 0.7767], ["N", "4c", 0.0132, 0.5081, 0.1774], ["N", "4c", 0.1916, 0.231, 0.5673]], "relaxed_in": "r²SCAN+rVV10", "starting_structure": "a measured one from the Crystallography Open Database"}, "values": {"electron_mass_mₑ": 9.5, "electron_masses_by_direction_mₑ": {"along a": 4.2, "along b": 16, "normal to the ab plane": "over 50"}, "electron_density_of_states_mass_mₑ": 7.9, "effective_density_of_conduction_states_at_300_K_per_cm3": 5.6e+20, "conduction_bottom_at": "Γ", "distance_to_the_next_conduction_band_eV": 1.13, "hole_mass_mₑ": 14, "hole_masses_by_direction_mₑ": {"along b": 7.1, "along c": 15, "normal to the bc plane": "over 50"}, "hole_density_of_states_mass_mₑ": 12, "effective_density_of_valence_states_at_300_K_per_cm3": 1.1e+21, "valence_top_at": "zone-boundary point k = (0.5, 0.5, 0)", "distance_to_the_next_valence_band_eV": 0.13}, "ground_state": {"method": "r²SCAN+rVV10", "program": "dft", "energy_above_hull_meV_per_atom": 71, "magnetic_order": "none"}, "notes_on_the_results": {"notes": ["Electrons, whose edge lies at Γ: 4.25 mₑ along a, 16.1 along b and 52 normal to the ab plane, with a harmonic mean of 9.47. Their density-of-states mass, with all bands and valleys, is 7.93 mₑ. At the edge's own wavevector, the next band lies 1.23 eV higher. Among the states within 0.1 eV of the edge, that vertical distance falls to about 1.13 eV.", "Holes, whose edge lies at the zone-boundary point k = (0.5, 0.5, 0): 7.09 mₑ along b, 15.2 along c and 4600 normal to the bc plane, with a harmonic mean of 14.5. Their density-of-states mass, with all bands and valleys, is 12.2 mₑ. At the edge's own wavevector, the next band lies 0.31 eV lower. Among the states within 0.1 eV of the edge, that vertical distance falls to about 0.13 eV."], "on_the_method": {"known_error": "We have no test on crystals of molecules or on bands as narrow as its electrons' and holes', whose masses depend strongly on the functional, and whose real carriers often hop as small polarons."}}, "run_times": {"this_property": ["r²SCAN+rVV10 single point with band energies, 5 runs (46 atoms, 30 k-points): from 8 s (bands at 1 k-point) to 67 s (bands at 320 k-points) on 16 vCPUs (AMD EPYC), summing to 3.0 min.", "BoltzTraP2, band interpolation and Boltzmann transport (46 atoms, 6 bands, 135 irreducible k-points): 4 s on 4 vCPUs (AMD EPYC).", "Together these used 47 vCPU-minutes."]}}